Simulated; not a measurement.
{"formula": "Be3Al2Si6O18", "space_group": "P6/mcc", "property": "the elastic constants, and the bulk, shear and Young's moduli", "method": {"name": "small strains, starting from the crystal as relaxed in BEEF-vdW", "program": "VASP 6.6.1", "run_in": "BEEF-vdW", "as_run": ["VASP strained the relaxed crystal, in BEEF-vdW."], "in_general": "The cell is strained slightly along each independent direction, its atoms are relaxed, and the elastic constants are read from the stresses, in the ground state's own method and magnetic order. The moduli are Hill's means for a dense polycrystal at 0 K. They say how a perfect crystal gives at first, and nothing of when it yields or breaks. Our DFT code, VASP or ABINIT gives the forces and stresses, and our own scripts fit the constants to them. Outside our DFT code they also relax the atoms, and they correct VASP's stress for its cutoff."}, "notes": ["VASP strained the relaxed crystal, in BEEF-vdW."], "structure": {"cell": {"a": 9.315, "c": 9.255}, "sites": [["Be", "6f", 0.5, 0, 0.25], ["Al", "4c", "1/3", "2/3", 0.25], ["Si", "12l", 0.1153, 0.3865, 0], ["O", "12l", 0.0734, 0.7647, 0], ["O", "24m", 0.145, 0.4979, 0.1454]], "relaxed_in": "BEEF-vdW", "starting_structure": "a measured one from the Crystallography Open Database"}, "values": {"bulk_modulus_in_GPa": 169, "shear_modulus_in_GPa": 73, "Young's_modulus_in_GPa": 191}, "notes_on_the_results": {"notes": ["Elastic constants in GPa (atoms relaxed under strains of about 1%, x along a and y in the plane of a and b): C₁₁ = 286, C₁₂ = 120, C₁₃ = 112, C₃₃ = 264, C₄₄ = 60.9.", "A polycrystal, by Hill's mean: bulk modulus 169 GPa, shear modulus 73.0 GPa, Young's modulus 191 GPa, Poisson's ratio 0.31."]}, "run_times": {"this_calculation": ["The learned potential PET-OMat, finite-difference Hessian to precondition DFT's relaxation, 5 runs (58 atoms): 12 to 27 s each on 4 vCPUs (AMD EPYC), summing to 94 s.", "VASP, BEEF-vdW relaxation in a fixed cell for the elastic constants, 5 runs (58 atoms, 4×4×4 k-mesh): from 10 min (2 steps) to 39 min (5 steps) on 32 vCPUs, summing to 1.9 h.", "Together these used 62 vCPU-hours."]}}